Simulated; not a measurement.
{"step": "cyclo[CH2CH2CH2CHCHCH]* → chd* + H*", "abbreviations": {"chd": "1,3-cyclohexadiene, C6H8"}, "face": "Pt(111)", "about": "Part of a network of reactions for the thermal atomic layer deposition of Pt on itself. The slab was cut from the crystal at rev-vdW-DF2's lattice (a = 3.954 Å), and is 6.8 Å thick, with its lowest 50% of atoms held. In rev-vdW-DF2's tests of this slab with Cl, CO and an adatom, a finer k-mesh than the energies' moved an energy of adsorption by up to 0.02 eV (1.5%), a wider cell (where the site was the same) by 0.03 eV (1.7%), and more held layers by 0.04 eV (2.7%), where the percentages are of those energies' mean size.", "method": "Plane-wave PAW DFT in our DFT code. rev-vdW-DF2 made the structures and vibrations, from starts that learned potentials proposed, and r²SCAN+rVV10, optB88-vdW and RPBE are single points on those structures. optB88-vdW is close kin to rev-vdW-DF2, so their agreement shows little, and RPBE has no dispersion, so it binds large fragments too weakly. A star marks what is adsorbed. Each fragment is alone in its cell on a clean face, where a film that grows is crowded and rough. Energies are electronic, with no zero-point energy unless they say so. The slab is Pt76, with its lowest 38 atoms held, in a cell of 1.29 nm² by 25 Å, with a dipole correction. Its k-mesh is 2×2 shifted for structures and 3×3 shifted for energies, which are extrapolated from a Gaussian smearing of 0.2 eV. Each energy had a search for lower electronic states. rev-vdW-DF2's also tested for a magnet, and the other methods have spin only where it found one. Wavenumbers are with the slab held still, so by the reduced mass the stretch of a bond to one of its atoms is too low, by up to about half where that atom is much the lighter. Reactants and products are each at their lowest found, and apart, from runs that aren't among those timed here. Atoms count as bonded within 1.22 times the sum of their covalent radii plus 0.1 Å, and hollows of different stacking aren't told apart.", "search": "The learned potential PET-MAD began 18 scans and 40 guesses with the bonds half made, and refined the lowest, which it also tried at 24 other places. Another learned potential climbed from 32 copies of the lowest tops. DFT tried 3 of the lowest paths, and a lower one may exist. Moves between sites and conformers are taken to be faster than the step. One calculator jumped between all these structures, which is the likely cause of any warning on its trajectory's energy.", "known_errors": ["Against 15 barriers of small molecules on Ru, Rh, Ir and NiAl, derived from measurements (three are those of functionals that match molecular beams, one of them RPBE), the mean absolute error was 0.41 eV (46% of the mean size) in rev-vdW-DF2, 0.50 (55%) in r²SCAN+rVV10, 0.35 (39%) in optB88-vdW and 0.16 (18%) in RPBE. On average rev-vdW-DF2 put the 7 from the gas 0.56 eV (77%) too low, the 5 splittings on the surface 0.29 eV (31%) too low and the 3 recombinations 0.28 eV (22%) too high. In rev-vdW-DF2, 29 differences between them of over 0.2 eV (0.87 on average) were 58% off, and 86% had the right sign. So rev-vdW-DF2 missed our pass mark (0.2 eV and 25%, with differences under 50% off and 85% right in sign). RPBE met it. Trends between faces are barely tested. No measured case had a halogen, a precursor or a large ligand, or was on Mo or a silicide.", "A random 162 steps were searched again on PET-MAD alone, about three times as hard and from another seed. In rev-vdW-DF2 its top was over 0.1 eV lower (about 14% of a typical barrier) in 24, and that much higher in 11. Only 10 of the lower ones were converged saddles that lead to the products, and those were at most 0.5 eV lower.", "As a test of the program alone, VASP made r²SCAN+rVV10 single points on the same structures for 1099 steps of smaller fragments without spin. Its barriers differed from our DFT code's by a mean 0.004 eV (0.6% of their mean size), and by at most 0.03."], "outcome": "The top is a saddle that was converged on DFT's forces, with a negative curvature along its mode. DFT relaxations from its two sides gave the structures before and after it. Those could stop at 0.05 eV/Å, so either may be a shelf and no true minimum.", "top_above_the_reactants_eV": {"rev-vdW-DF2": 0.82, "r²SCAN+rVV10": 0.76, "optB88-vdW": 0.93, "RPBE": 0.99, "range": "0.23 eV, 26% of their mean size (0.17 eV without RPBE)"}, "reaction_energy_eV": {"rev-vdW-DF2": -0.15, "r²SCAN+rVV10": -0.3, "optB88-vdW": -0.03, "RPBE": 0.07, "range": "0.37 eV, 269% of their mean size (0.27 eV without RPBE)", "signs": "differ, but only by RPBE's"}, "rates": {"about": "By transition-state theory, at kT/h over the highest in free energy of the top and the two sides, with no tunnelling, diffusion or count of equivalent paths. Where two fragments meet, a constant is per site, and is to be multiplied by both coverages. The adsorbate's atoms vibrate harmonically on a rigid slab, with imaginary modes and those under 50 cm⁻¹ raised to that, which understates the entropy of what is loosely bound.", "°C": [200, 300, 400], "forward": {"rev-vdW-DF2_zero_point_change_to_the_top_eV": -0.14, "rev-vdW-DF2_prefactor_over_the_top_at_300_°C_per_s": "1.4e+13", "log10_rate_constant_per_s": {"rev-vdW-DF2": [5.8, 7.2, 8.1], "r²SCAN+rVV10": [6.4, 7.7, 8.5], "optB88-vdW": [4.5, 6.1, 7.2], "RPBE": [4.0, 5.6, 6.8], "range": [2.4, 2.1, 1.7], "range_without_RPBE": [1.9, 1.6, 1.3]}}, "backward": {"rev-vdW-DF2_zero_point_change_to_the_top_eV": 0.02, "rev-vdW-DF2_prefactor_over_the_top_at_300_°C_per_s": "1.6e+13", "log10_rate_constant_per_s": {"rev-vdW-DF2": [2.6, 4.5, 5.9], "r²SCAN+rVV10": [1.7, 3.8, 5.2], "optB88-vdW": [2.7, 4.6, 5.9], "RPBE": [3.1, 4.9, 6.2], "range": [1.4, 1.1, 1.0], "range_without_RPBE": [1.0, 0.8, 0.7]}}}, "in_rev-vdW-DF2": {"apart": {"cyclo[CH2CH2CH2CHCHCH]*": "C to 1 Pt (×3)", "chd*": "C to 1 Pt (×4)", "H*": "H to 3 Pt"}, "along_the_path": {"before": {"eV_against_the_top_on_the_structures_mesh": -0.59, "parting_C5–H7_Å": 1.12, "bonded": "C to 1 Pt (×3)"}, "top": {"eV_against_the_top_on_the_structures_mesh": 0.0, "parting_C5–H7_Å": 1.5, "bonded": "C to 1 Pt (×4); H to 1 Pt"}, "after": {"eV_against_the_top_on_the_structures_mesh": -0.85, "parting_C5–H7_Å": 2.71, "bonded": "C to 1 Pt (×4); H to 3 Pt"}}, "at_the_top": {"bonds_to_the_slab_Å": {"C1–Pt(s)": [2.25], "C3–Pt(s)": [2.11], "C5–Pt(s)": [2.35], "H7–Pt(s)": [1.61], "C14–Pt(s)": [2.18]}, "own_bonds_Å": {"C1–C3": 1.47, "C3–C5": 1.51, "C5–C8": 1.53, "C8–C11": 1.53, "C1–C14": 1.43, "C11–C14": 1.51}, "bader_charge_e": 0.28, "bader_charges_e": {"C1": -0.06, "C3": -0.03, "C5": -0.06, "C8": 0.05, "C11": 0.04, "C14": -0.04}, "work_function_eV": {"clean": 5.95, "with_it": 4.69}, "d_band_centre_of_the_bonded_atoms_when_clean_eV": -2.18, "largest_move_of_a_slab_atom_Å": 0.23, "wavenumbers_cm-1": "769i 98 112 142 170 238 320 359 399 427 520 547 605 725 802 827 846 883 898 921 963 971 1050 1067 1119 1146 1152 1191 1246 1285 1307 1320 1357 1376 1411 1420 2042 2680 2897 2950 2952 2980 2985 3004 3045", "structure_Å": "C1 0.00 0.00 2.14; H2 1.09 -0.04 2.28; C3 -0.70 -1.29 2.08; H4 -0.21 -2.10 2.65; C5 -2.19 -1.21 2.35; H6 -2.55 -2.20 2.66; H7 -3.45 -1.14 1.54; C8 -2.55 -0.12 3.34; H9 -2.07 -0.39 4.30; H10 -3.64 -0.11 3.53; C11 -2.07 1.27 2.92; H12 -2.08 1.95 3.79; H13 -2.79 1.72 2.20; C14 -0.67 1.24 2.35; H15 -0.04 2.10 2.59; Pt(s) -0.50 0.99 0.19; Pt(s) -0.24 -1.91 0.11; Pt(s) -2.78 -0.80 0.11"}}, "run_times": ["a search for a fragment's poses with the learned potential PET-MAD (91 atoms): 1,233 s on 16 vCPUs (Intel Xeon).", "a search for a step's saddles with the learned potential PET-MAD (91 atoms): 927 s on 16 vCPUs (Intel Xeon).", "rev-vdW-DF2 search for a saddle and its ends in our DFT code, with the learned potential PET-MAD choosing the steps (91 atoms): 2,000 s on 16 vCPUs (Intel Xeon).", "rev-vdW-DF2 relaxation of a slab in our DFT code (76 atoms): 85 s on 16 vCPUs (Intel Xeon).", "rev-vdW-DF2 single point on a slab in our DFT code, with a search for lower electronic states, 3 runs (76 to 91 atoms): 26 to 826 s each on 16 vCPUs (AMD EPYC).", "r²SCAN+rVV10 single point on a slab in our DFT code, with a search for lower electronic states, 2 runs (76 to 91 atoms): 201 to 275 s each on 16 vCPUs (AMD EPYC).", "optB88-vdW single point on a slab in our DFT code, with a search for lower electronic states, 2 runs (76 to 91 atoms): 90 to 106 s each on 16 vCPUs (AMD EPYC, Intel Xeon).", "RPBE single point on a slab in our DFT code, with a search for lower electronic states, 2 runs (76 to 91 atoms): 88 to 96 s each on 16 vCPUs (AMD EPYC, Intel Xeon).", "searches for saddles and their ends with a learned potential, and not DFT (91 atoms): 18 s on one shared H100.", "rev-vdW-DF2 force constants of an adsorbate by finite differences in our DFT code, 3 runs (91 atoms): 834 to 1,473 s each on 16 vCPUs (AMD EPYC, Intel Xeon)."]}